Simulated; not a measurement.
{"material": "I4/mmm In(001) on P4/mmm BaNb₄O₆(001)", "family": "joints between two conductors", "design": {"substrate": "BaNb4O6", "film": "In", "fit": 1}, "method": "One abrupt interface between two stoichiometric slabs in vacuum, at 0 K, with the film strained to the substrate. Indices are on the axes of each space group's standard setting. Each crystal was relaxed beforehand in r²SCAN+rVV10 in VASP. The learned potential PET-MAD ranked its faces and endings, and with D3 chose the arrangement, and but for magnetic metals and some other magnets set the film's thinning and inner displacements and each slab's far face, which DFT holds as they are. r²SCAN+rVV10 in our DFT code (PAW, 480 eV, dipole correction) relaxed up to 6 Å on each side of the interface, and the same atoms of each slab alone, for up to three pairs of endings. The values are those of the pair with the highest work of separation less the cost of its two cuts, which is the potential's less what the bare slabs gain in DFT.", "check_against_measurements": {"summary": "The works were compared with published values for 30 pairs. The 6 pairs of solid elements, whose values rest on estimated surface energies, were 0.27 J/m² off (root mean square), but the 24 of a metal on a carbide, nitride or boride, mostly measured as liquid drops and then raised by 28% (the median by which the solid metals' calculated surface energies exceed their liquids' measured surface tensions), were 1.3 J/m² too high on average, and their differences hardly beat predicting none (1.15 against 1.26 J/m²). The work functions of 41 faces, nearly all of elements, were 0.31 eV off, and 0.11 eV too low on average. Works between other compounds, and the distance, are unchecked. About a fifth of the library was added after this comparison: most of its magnets, ordered alloys and semimetals, every crystal of over 24 atoms, and those with Pr, Nd or a noble gas.", "properties": {"work of separation": {"bar": "missed, with an error in a change of 1.18 J/m², against a bar of 0.45 and 1.44 for predicting no change", "least_change_taken_as_resolved": "1.45 J/m²"}, "contact potential": {"bar": "missed, with an error in a change of 0.41 eV, against a bar of 0.30 and 0.82 for predicting no change", "least_change_taken_as_resolved": "0.45 eV"}}}, "warnings": ["Nothing tests how far the two crystals would react in time, or whether this interface could be grown. Other faces, endings or oxygen contents can give very different values."], "caution": "Some of these results are doubtful; see the notes after them.", "substrate": {"formula": "BaNb4O6", "space_group": "P4/mmm", "face": "(001)", "cells_in_the_ending": 1, "outer_planes_before_relaxing": "NbO₂, Nb₂O at 2.1 Å", "on_the_relaxed_bare_face": "each element's outermost atom lies at a depth of 0.0 Å for O, 0.1 Å for Nb and 6.2 Å for Ba", "bare_work_function_eV": 3.16}, "film": {"formula": "In", "space_group": "I4/mmm", "face": "(001)", "cells_in_the_ending": 1, "outer_planes_before_relaxing": "In, In at 2.4 Å", "note": "The lattice lengths are the unstrained crystal's, and the bare levels the strained film's.", "bare_work_function_eV": 4.09}, "fit": "8 cells of In(001) on 5 of BaNb₄O₆(001), with [1-10] along [120], in 87.4 Å² and 150 atoms; the film is strained by −0.1% and −0.1% in the plane and +0.4% along its normal", "values": {"work_of_separation_J_per_m2": 0.83, "shortest_distance_across_A": 2.74, "contact_potential_eV": 0.93}, "standard_errors": {}, "definitions": {"work_of_separation_J_per_m2": "The energy to part the interface into two relaxed slabs, with the film still strained.", "shortest_distance_across_A": "The shortest distance between an atom of the substrate and one of the film.", "contact_potential_eV": "The film's work function less the substrate's, on the bare faces that join."}, "search": ["the learned potential PET-MAD, with D3's dispersion, relaxed 32 placings of 2 pairs of endings, and has a work of separation of 0.84 J/m² for this one", "BaNb₄O₆ ends, before relaxing and in one cell of its face, in NbO₂, Nb₂O at 2.1 Å"], "other_endings": ["in the same DFT with BaNb₄O₆ ending in BaO, NbO₂ at 2.0 Å, which ranks 0.11 J/m² behind: contact potential +2.92 eV and work of separation 0.71 J/m², with a bare work function of 1.17 eV for BaNb₄O₆ and In–O nearest across (its joined cell's furthest atom, of In, moved 0.74 Å; less sure, for a slab that may have changed form)"], "bonding": "shortest distance across 2.74 Å (In–O, the film's atom first); contacts within 1.17 times their covalent radii and 0.7 Å of both atoms' shortest: In–Nb 8.0 per nm² at 3.04–3.44 Å", "structure": {"cell_A": [[4.181, 8.362, 0.0], [-8.362, 4.181, 0.0], [0.0, 0.0, 40.32]], "symbols": "Ba O O O Nb Nb Nb O Nb O O Ba O O O Nb Nb Nb O Nb O O Ba O O O Nb Nb Nb O Nb O O Ba O O O Nb Nb Nb O Nb O O Ba O O O Nb Nb Nb O Nb O O Ba O O O Nb Nb Nb O Nb O O Ba O O O Nb Nb Nb O Nb O O Ba O O O Nb Nb Nb O Nb O O Ba O O O Nb Nb Nb O Nb O O Ba O O O Nb Nb Nb O Nb O O In In In In In In In In In In In In In In In In In In In In In In In In In In In In In In In In In In In In In In In In", "substrate_atoms": 110, "positions_from_the_learned_potential_A": [[-4.18, 4.18, 7.01], [-2.1, 6.27, 6.9], [-4.18, 6.27, 8.85], [-2.09, 4.18, 8.85], [-2.09, 6.27, 8.94], [-4.18, 6.27, 10.98], [-2.09, 4.18, 10.98], [-4.18, 4.18, 10.95], [-2.09, 6.27, 12.99], [-4.18, 6.27, 13.09], [-2.09, 4.18, 13.09], [-4.18, 4.18, 15.07], [-2.09, 6.27, 15.07], [-4.18, 6.27, 17.05], [-2.09, 4.18, 17.06], [-2.09, 6.27, 17.13], [-4.18, 6.27, 19.2], [-2.08, 4.16, 19.21], [-4.18, 4.18, 19.13], [-2.08, 6.31, 21.21], [-4.16, 6.27, 21.25], [-2.07, 4.19, 21.26], [-4.18, 8.36, 7.01], [-2.1, 10.45, 6.9], [-4.18, 10.45, 8.85], [-2.09, 8.36, 8.85], [-2.09, 10.45, 8.94], [-4.18, 10.45, 10.98], [-2.09, 8.36, 10.98], [-4.18, 8.36, 10.95], [-2.09, 10.45, 12.99], [-4.18, 10.45, 13.09], [-2.09, 8.36, 13.09], [-4.18, 8.36, 15.07], [-2.09, 10.45, 15.07], [-4.18, 10.45, 17.05], [-2.09, 8.36, 17.05], [-2.09, 10.45, 17.13], [-4.18, 10.45, 19.2], [-2.09, 8.36, 19.2], [-4.18, 8.36, 19.12], [-2.12, 10.47, 21.22], [-4.21, 10.44, 21.25], [-2.09, 8.38, 21.25], [-8.36, 4.18, 7.01], [-6.28, 6.27, 6.9], [-0.0, 2.09, 8.85], [-6.27, 4.18, 8.85], [-6.27, 6.27, 8.94], [-0.0, 2.09, 10.98], [-6.27, 4.18, 10.98], [-4.18, 12.54, 10.95], [-6.27, 6.27, 12.99], [0.0, 2.09, 13.09], [-6.27, 4.18, 13.09], [0.0, 0.0, 15.07], [-6.27, 6.27, 15.07], [0.0, 2.09, 17.06], [-6.27, 4.18, 17.05], [-6.27, 6.27, 17.13], [-0.02, 2.08, 19.21], [-6.27, 4.18, 19.2], [4.18, 8.36, 19.13], [-6.24, 6.26, 21.21], [0.02, 2.08, 21.26], [-6.27, 4.18, 21.25], [0.0, 4.18, 7.01], [2.09, 6.27, 6.9], [-0.0, 6.27, 8.85], [2.09, 4.18, 8.85], [2.09, 6.27, 8.94], [-0.0, 6.27, 10.98], [-6.27, 8.36, 10.98], [-0.0, 4.18, 10.95], [2.09, 6.27, 12.99], [0.0, 6.27, 13.09], [2.09, 4.18, 13.09], [0.0, 4.18, 15.07], [2.09, 6.27, 15.07], [0.0, 6.27, 17.05], [2.09, 4.18, 17.05], [2.09, 6.27, 17.13], [-0.0, 6.27, 19.2], [-6.27, 8.36, 19.2], [0.0, 4.17, 19.13], [2.08, 6.24, 21.22], [-0.0, 6.27, 21.25], [-6.26, 8.33, 21.25], [0.0, 8.36, 7.01], [-2.1, 2.09, 6.9], [-4.18, 2.09, 8.85], [2.09, 8.36, 8.85], [-2.09, 2.09, 8.94], [-0.0, 10.45, 10.98], [2.09, 8.36, 10.98], [-0.0, 8.36, 10.95], [-2.09, 2.09, 12.99], [0.0, 10.45, 13.09], [2.09, 8.36, 13.09], [0.0, 8.36, 15.07], [-2.09, 2.09, 15.07], [-0.0, 10.45, 17.06], [2.09, 8.36, 17.06], [-2.09, 2.09, 17.13], [-4.16, 2.09, 19.21], [2.09, 8.37, 19.21], [0.0, 8.36, 19.13], [-2.08, 2.09, 21.24], [-0.01, 10.46, 21.27], [2.09, 8.34, 21.26], [-5.24, 6.23, 33.42], [-3.15, 5.18, 31.05], [-5.25, 6.23, 28.69], [-3.19, 5.14, 26.31], [-5.38, 6.12, 24.13], [-3.15, 10.41, 33.42], [-1.06, 9.37, 31.05], [-3.16, 10.42, 28.69], [-1.02, 9.34, 26.32], [-2.99, 10.56, 24.13], [-4.2, 3.1, 33.42], [-2.11, 2.05, 31.05], [-4.2, 3.1, 28.69], [-2.1, 2.05, 26.4], [-4.12, 2.98, 23.85], [-1.06, 4.14, 33.42], [1.03, 3.09, 31.05], [-1.06, 4.14, 28.69], [1.0, 3.14, 26.33], [-1.16, 4.09, 23.84], [-2.11, 7.28, 33.42], [-0.02, 6.23, 31.05], [-2.11, 7.28, 28.69], [-0.02, 6.24, 26.44], [-1.96, 7.13, 24.14], [1.03, 8.32, 33.42], [3.12, 7.27, 31.05], [1.03, 8.33, 28.69], [3.16, 7.3, 26.32], [1.13, 8.37, 23.86], [-0.02, 1.01, 33.42], [-6.29, 4.14, 31.05], [-0.02, 1.01, 28.69], [-6.28, 4.16, 26.44], [-0.08, 1.1, 23.89], [2.07, 5.19, 33.42], [-4.2, 8.32, 31.05], [2.07, 5.19, 28.69], [-4.18, 8.33, 26.15], [1.93, 5.32, 24.12]], "relaxed_positions_A": [[-4.18, 4.18, 7.01], [-2.1, 6.27, 6.9], [-4.18, 6.27, 8.85], [-2.09, 4.18, 8.85], [-2.09, 6.27, 8.94], [-4.18, 6.27, 10.98], [-2.09, 4.18, 10.98], [-4.18, 4.18, 10.95], [-2.09, 6.27, 12.99], [-4.18, 6.27, 13.09], [-2.09, 4.18, 13.09], [-4.18, 4.18, 15.07], [-2.09, 6.27, 15.07], [-4.18, 6.27, 17.05], [-2.09, 4.18, 17.06], [-2.09, 6.27, 17.15], [-4.18, 6.27, 19.18], [-2.09, 4.17, 19.2], [-4.18, 4.18, 19.14], [-2.08, 6.31, 21.22], [-4.15, 6.27, 21.23], [-2.08, 4.19, 21.24], [-4.18, 8.36, 7.01], [-2.1, 10.45, 6.9], [-4.18, 10.45, 8.85], [-2.09, 8.36, 8.85], [-2.09, 10.45, 8.94], [-4.18, 10.45, 10.98], [-2.09, 8.36, 10.98], [-4.18, 8.36, 10.95], [-2.09, 10.45, 12.99], [-4.18, 10.45, 13.09], [-2.09, 8.36, 13.09], [-4.18, 8.36, 15.07], [-2.09, 10.45, 15.07], [-4.18, 10.45, 17.05], [-2.09, 8.36, 17.05], [-2.09, 10.45, 17.15], [-4.18, 10.45, 19.18], [-2.09, 8.36, 19.18], [-4.18, 8.36, 19.13], [-2.14, 10.46, 21.23], [-4.21, 10.45, 21.23], [-2.09, 8.39, 21.23], [-8.36, 4.18, 7.01], [-6.28, 6.27, 6.9], [-0.0, 2.09, 8.85], [-6.27, 4.18, 8.85], [-6.27, 6.27, 8.94], [-0.0, 2.09, 10.98], [-6.27, 4.18, 10.98], [-4.18, 12.54, 10.95], [-6.27, 6.27, 12.99], [0.0, 2.09, 13.09], [-6.27, 4.18, 13.09], [0.0, 0.0, 15.07], [-6.27, 6.27, 15.07], [0.0, 2.09, 17.06], [-6.27, 4.18, 17.06], [-6.27, 6.27, 17.15], [-0.01, 2.09, 19.2], [-6.27, 4.18, 19.19], [4.18, 8.36, 19.14], [-6.23, 6.26, 21.23], [0.01, 2.08, 21.24], [-6.27, 4.18, 21.24], [0.0, 4.18, 7.01], [2.09, 6.27, 6.9], [-0.0, 6.27, 8.85], [2.09, 4.18, 8.85], [2.09, 6.27, 8.94], [-0.0, 6.27, 10.98], [-6.27, 8.36, 10.98], [-0.0, 4.18, 10.95], [2.09, 6.27, 12.99], [0.0, 6.27, 13.09], [2.09, 4.18, 13.09], [0.0, 4.18, 15.07], [2.09, 6.27, 15.07], [0.0, 6.27, 17.06], [2.09, 4.18, 17.05], [2.09, 6.27, 17.15], [0.0, 6.27, 19.19], [-6.27, 8.36, 19.18], [0.0, 4.18, 19.14], [2.08, 6.23, 21.23], [-0.0, 6.27, 21.24], [-6.27, 8.33, 21.23], [0.0, 8.36, 7.01], [-2.1, 2.09, 6.9], [-4.18, 2.09, 8.85], [2.09, 8.36, 8.85], [-2.09, 2.09, 8.94], [-0.0, 10.45, 10.98], [2.09, 8.36, 10.98], [-0.0, 8.36, 10.95], [-2.09, 2.09, 12.99], [0.0, 10.45, 13.09], [2.09, 8.36, 13.09], [0.0, 8.36, 15.07], [-2.09, 2.09, 15.07], [0.0, 10.45, 17.06], [2.09, 8.36, 17.06], [-2.09, 2.09, 17.15], [-4.17, 2.09, 19.2], [2.09, 8.37, 19.2], [-0.0, 8.36, 19.14], [-2.09, 2.09, 21.24], [-0.01, 10.46, 21.24], [2.08, 8.35, 21.24], [-5.25, 6.23, 33.49], [-3.16, 5.18, 31.12], [-5.26, 6.23, 28.76], [-3.13, 5.13, 26.36], [-5.37, 6.11, 24.15], [-3.16, 10.41, 33.49], [-1.07, 9.36, 31.12], [-3.17, 10.41, 28.76], [-1.0, 9.4, 26.36], [-3.01, 10.57, 24.15], [-4.21, 3.09, 33.49], [-2.12, 2.04, 31.12], [-4.21, 3.09, 28.76], [-2.1, 2.05, 26.36], [-4.15, 3.06, 23.8], [-1.07, 4.14, 33.49], [1.02, 3.09, 31.12], [-1.07, 4.14, 28.76], [0.98, 3.08, 26.37], [-1.1, 4.12, 23.8], [-2.12, 7.27, 33.49], [-0.03, 6.22, 31.12], [-2.12, 7.28, 28.76], [-0.01, 6.24, 26.47], [-1.96, 7.16, 24.15], [1.02, 8.32, 33.49], [3.11, 7.27, 31.12], [1.02, 8.32, 28.76], [3.1, 7.33, 26.36], [1.08, 8.36, 23.8], [-0.03, 1.0, 33.49], [-6.3, 4.13, 31.12], [-0.03, 1.0, 28.76], [-6.28, 4.15, 26.47], [-0.04, 1.05, 23.81], [2.06, 5.18, 33.49], [-4.21, 8.32, 31.12], [2.06, 5.19, 28.76], [-4.19, 8.33, 26.22], [1.94, 5.32, 24.14]], "largest_force_eV_per_A": 0.044}, "notes_on_the_results": {"warnings": ["The calculated cell of In differs in shape from its measured one by over 5%, so the fit and the strains may not be the real crystal's."]}, "run_times": ["structure search with the learned potential PET-MAD and D3 (150 atoms): 227 s on 16 vCPUs (AMD EPYC).", "r²SCAN+rVV10 relaxation of a slab in our DFT code, 5 runs (40 to 150 atoms): 36 to 668 s each on 16 vCPUs (AMD EPYC, Intel Xeon).", "r²SCAN+rVV10 single point of a slab in our DFT code, 5 runs (40 to 150 atoms): 41 to 351 s each on 16 vCPUs (AMD EPYC, Intel Xeon)."]}